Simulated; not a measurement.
{"formula": "CaAl2Si2O8", "space_group": "P-3c1", "property": "large polarons", "method": {"name": "r²SCAN, by Fröhlich's model and Feynman's solution of it, from the band masses, the Born charges and the vibrations at Γ", "program": "dft", "known_error": "In our tests on six simple semiconductors and halides, the electrons' coupling lay within 20% of the value that follows from measurements in five (listed by Devreese, arXiv:cond-mat/0004497) and was half of it in CuCl (whose measured phonon we took from memory), and holes, edges of d or f bands and compounds of Pb, Bi or Po weren't tested."}, "notes": ["Masses are in electron masses, at the polar phonons' energy from each band edge, and α is the Fröhlich coupling. The model leaves out short-range forces, which can trap a carrier whatever its α.", "The remaining notes are on the crystal's structure and ground state.", "The gap in r²SCAN is typically 20 to 30% too narrow, by our tests."], "caution": "Some of these results are doubtful; see the notes after them.", "values": {"electron_frohlich_coupling": 2.32, "electron_polaron_binding_meV": 171, "electron_polaron_mass_m_e": 0.75, "hole_frohlich_coupling": 5.78, "hole_polaron_binding_meV": null, "hole_polaron_mass_m_e": null, "mean_longitudinal_polar_phonon_meV": 71}, "structure": {"cell": {"a": 5.111, "c": 14.725}, "sites": [["Ca", "2b", 0, 0, 0], ["Al", "4d", "1/3", "2/3", 0.1409], ["Si", "4d", "1/3", "2/3", 0.3641], ["O", "4d", "1/3", "2/3", 0.2565], ["O", "12g", 0.0135, 0.3908, 0.4034]], "relaxed_in": "r²SCAN", "starting_structure": "a calculated one from the Materials Project"}, "ground_state": {"method": "r²SCAN", "program": "dft", "energy_above_hull_meV_per_atom": 1, "magnetic_order": "none"}, "notes_on_the_results": {"notes": ["ε∞ is 2.53 and ε₀ is 6.14, and 1/ε∞ − 1/ε₀, as a mean over directions, is 0.232. The longitudinal polar modes that screen most lie between 28 and 151 meV. One mean stands for them only roughly.", "Electrons, at Γ: the conductivity mass is 0.47, and α uses ⟨√m⟩² = 0.47. Summed over the polar modes, α is 2.32, and with a mean phonon of 71 meV the length √(ħ/2mω) is 10.6 Å. The polaron is bound by 171 meV, and its mass is 0.75.", "Holes, at Γ: the conductivity mass is 2.6, and α uses ⟨√m⟩² = 2.9, over 2 bands. Summed over the polar modes, α is 5.78, and with a mean phonon of 71 meV the length √(ħ/2mω) is 4.3 Å. The polaron is bound by 455 meV, and its mass is 25. With the band's anisotropy, the coupling is taken to add to the polaron's mass as α = 6.47 would in a round band. The bands' mixing, which is left out, would make the polaron heavier. By direction and band, the masses run from about 1.3 to 6.0 or more, so one mass stands for them only roughly. The polaron's binding and mass count as no value, since so strongly coupled a carrier may well trap itself and hop, which a large polaron's model doesn't describe."]}, "run_times": {"this_property": ["r²SCAN DFPT Γ-point phonons, permittivity and Born charges with their ground state (26 atoms, 36 k-points, further k-points of its own for the field's response): 58 s on 16 vCPUs (Intel Xeon).", "r²SCAN single point with band energies (26 atoms, 36 k-points, bands at 56 k-points): 6 s on 16 vCPUs (AMD EPYC).", "r²SCAN single point with band energies (26 atoms, 36 k-points, bands at 4 k-points): 18 s on 4 vCPUs (Intel Xeon).", "Together these used 18 vCPU-minutes."]}}